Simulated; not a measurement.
{"formula": "LuVO3", "space_group": "Pnma", "property": "infrared spectrum", "method": {"name": "PBEsol+U (U = 2.4 eV on V), from the harmonic vibrations at Γ and the Born charges", "program": "dft", "known_error": "In our tests of r²SCAN on 200 measured infrared and Raman lines of 41 crystals, half of the frequencies were within 1.6% and nine in ten within 7%, soft ones worst, but no intensity was compared with a measurement; none of those tests was in PBEsol+U."}, "notes": ["By symmetry, the optical modes are 7Ag + 5B1g + 7B2g + 5B3g, seen in Raman spectra alone; 9B1u + 7B2u + 9B3u, seen in infrared spectra alone; and 8Au, seen in neither.", "The lines are at their harmonic, transverse frequencies. Stability away from Γ wasn't calculated. Only some are described one by one, mostly the strongest. Intensities are areas, averaged over directions and for a mole of the formula as it's written. A relative one has the largest as 100, and is null where symmetry forbids the line. Brackets give the direction of the field that is absorbed. Only the main shares of the kinetic energy are given. A line with no motion named may still stretch bonds.", "The remaining notes are on the crystal's structure and ground state.", "In our tests on oxides, the gap in r²SCAN with a U missed measured ones by 0.5 eV on average, and was about as often too wide as too narrow.", "r²SCAN+U can choose the wrong magnetic order, or give one to a crystal that really has none."], "structure": {"cell": {"a": 5.634, "b": 7.479, "c": 5.195}, "sites": [["Lu", "4c", 0.0737, 0.25, 0.4784], ["V", "4a", 0, 0, 0], ["O", "4c", 0.4494, 0.25, 0.6252], ["O", "8d", 0.1863, 0.5617, 0.6912]], "relaxed_in": "r²SCAN+U (U = 1 eV on V)", "starting_structure": "a calculated one from the Materials Project"}, "values": {"infrared_active_lines": 25, "strongest_line_cm-1": 473, "its_intensity_km_per_mol": 815, "total_intensity_km_per_mol": 4340, "highest_polar_longitudinal_frequency_cm-1": 669, "lines": [{"frequency_cm-1": 82, "symmetry": "Au", "relative_intensity": null, "raman_active": false, "kinetic_energy": "Lu 86%"}, {"frequency_cm-1": 317, "symmetry": "B2u (∥ b)", "relative_intensity": 53, "raman_active": false, "kinetic_energy": "V 63%, O 37%"}, {"frequency_cm-1": 427, "symmetry": "B3u (∥ a)", "relative_intensity": 50, "raman_active": false, "kinetic_energy": "O 55%, V 45%"}, {"frequency_cm-1": 457, "symmetry": "B2u (∥ b)", "relative_intensity": 51, "raman_active": false, "kinetic_energy": "O 79%, V 20%"}, {"frequency_cm-1": 466, "symmetry": "B3u (∥ a)", "relative_intensity": 66, "raman_active": false, "kinetic_energy": "O 78%, V 21%", "motion": "stretches V–O"}, {"frequency_cm-1": 473, "symmetry": "B1u (∥ c)", "relative_intensity": 100, "raman_active": false, "kinetic_energy": "O 78%, V 21%"}, {"frequency_cm-1": 538, "symmetry": "B2u (∥ b)", "relative_intensity": 38, "raman_active": false, "kinetic_energy": "O 91%", "motion": "stretches V–O"}, {"frequency_cm-1": 541, "symmetry": "B3u (∥ a)", "relative_intensity": 32, "raman_active": false, "kinetic_energy": "O 92%", "motion": "stretches V–O"}, {"frequency_cm-1": 556, "symmetry": "B1u (∥ c)", "relative_intensity": 30, "raman_active": false, "kinetic_energy": "O 92%", "motion": "stretches V–O"}, {"frequency_cm-1": 645, "symmetry": "B3g", "relative_intensity": null, "raman_active": true, "kinetic_energy": "O 100%", "motion": "stretches V–O"}], "all_absorbing_lines_cm-1": [103, 119, 147, 179, 193, 203, 277, 313, 314, 316, 317, 333, 353, 360, 427, 432, 457, 466, 473, 504, 538, 541, 544, 556, 567], "their_relative_intensities": [1, 0, 26, 27, 1, 11, 1, 8, 1, 14, 53, 1, 1, 2, 50, 12, 51, 66, 100, 6, 38, 32, 2, 30, 0]}, "ground_state": {"method": "r²SCAN+U", "program": "dft", "energy_above_hull_meV_per_atom": 0, "magnetic_order": "ferromagnetic"}, "notes_on_the_results": {"notes": ["Perturbation theory here doesn't take r²SCAN+U with spin, so the crystal was relaxed again in PBEsol+U, with a U of 2.4 eV on V. These results are for that crystal, and the structure that is given is the one from which it began. The new cell is 1.2% smaller, and its gap on the k-mesh is 1.00 eV.", "The Born charges, as means over directions and each element's atoms, are 3.79 for Lu, 3.43 for V and −2.41 for O."]}, "run_times": {"this_property": ["PBEsol+U single point, 4 runs (20 atoms, spin-polarised): from 6 s (24 k-points, light settings) to 20 s (54 k-points) on 4 vCPUs (AMD EPYC), summing to 46 s.", "PBEsol+U single point (20 atoms, 200 k-points, spin-polarised): 36 s on 16 vCPUs (AMD EPYC).", "PBEsol+U search for the lowest filling of the orbitals, 2 runs (20 atoms, 18 k-points, spin-polarised, light settings): 6 to 90 s each on 4 vCPUs (AMD EPYC).", "PBEsol+U relaxation (20 atoms, 54 k-points, spin-polarised, 6 steps): 70 s on 16 vCPUs (Intel Xeon).", "PBEsol+U single point with band energies, 3 runs (20 atoms, 200 k-points, spin-polarised): from 48 s (bands at 38 k-points) to 61 s (bands at 72 k-points) on 16 vCPUs, summing to 2.7 min.", "PBEsol+U DFPT Γ-point phonons, permittivity and Born charges with their ground state (20 atoms, 96 k-points, 384-point k-mesh for the field's response in a reduced basis, spin-polarised): 44 min on 16 vCPUs (AMD EPYC).", "Together these used 13 vCPU-hours."]}}